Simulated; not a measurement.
{"formula": "CsBiO2", "space_group": "C2/c", "property": "large polarons", "method": {"name": "r²SCAN, by Fröhlich's model and Feynman's solution of it, from the band masses, the Born charges and the vibrations at Γ", "program": "dft", "known_error": "In our tests on six simple semiconductors and halides, the electrons' coupling lay within 20% of the value that follows from measurements in five (listed by Devreese, arXiv:cond-mat/0004497) and was half of it in CuCl (whose measured phonon we took from memory), and holes, edges of d or f bands and compounds of Pb, Bi or Po weren't tested."}, "notes": ["Spin–orbit coupling is left out. Where an edge is made of the levels of Bi, other than s levels, it can change that carrier's mass severalfold, and the other values change with the mass.", "Masses are in electron masses, at the polar phonons' energy from each band edge, and α is the Fröhlich coupling. The model leaves out short-range forces, which can trap a carrier whatever its α.", "Here k is in the reciprocal vectors of the cell that is given."], "caution": "Some of these results are doubtful; see the notes after them.", "structure": {"cell": {"a": 8.308, "b": 9.403, "c": 5.976, "beta": 122.69}, "sites": [["Cs", "4e", 0, 0.1417, 0.25], ["Bi", "4e", 0, 0.5869, 0.25], ["O", "8f", 0.1752, 0.4469, 0.208]], "relaxed_in": "r²SCAN", "starting_structure": "a calculated one from the Materials Project"}, "values": {"electron_frohlich_coupling": 3.57, "electron_polaron_binding_meV": 138, "electron_polaron_mass_m_e": 2.1, "hole_frohlich_coupling": 6.8, "hole_polaron_binding_meV": null, "hole_polaron_mass_m_e": null, "mean_longitudinal_polar_phonon_meV": 37}, "ground_state": {"method": "r²SCAN", "program": "dft", "energy_above_hull_meV_per_atom": 0, "magnetic_order": "none"}, "notes_on_the_results": {"notes": ["ε∞ is 3.62 and ε₀ is 11.7, and 1/ε∞ − 1/ε₀, as a mean over directions, is 0.181. The longitudinal polar modes that screen most lie between 12 and 71 meV. One mean stands for them only roughly.", "Electrons, at a point near k = (0.09, 1, 0.09): the conductivity mass is 0.93, and α uses ⟨√m⟩² = 0.95. Summed over the polar modes, α is 3.57, and with a mean phonon of 37 meV the length √(ħ/2mω) is 10.5 Å. The polaron is bound by 138 meV, and its mass is 2.1.", "Holes, at the zone-boundary point k = (0, 1, 0): the conductivity mass is 2.6, and α uses ⟨√m⟩² = 3.4. Summed over the polar modes, α is 6.80, and with a mean phonon of 36 meV the length √(ħ/2mω) is 5.6 Å. The polaron is bound by 281 meV, and its mass is 130. With the band's anisotropy, the coupling is taken to add to the polaron's mass as α = 8.65 would in a round band. By direction and band, the masses run from about 1.2 to 10 or more, so one mass stands for them only roughly. The polaron's binding and mass count as no value, since so strongly coupled a carrier may well trap itself and hop, which a large polaron's model doesn't describe.", "The remaining notes are on the crystal's structure and ground state.", "Without spin–orbit coupling, a wide gap in r²SCAN of an oxide of Bi is typically within about 10% of the measured edge of absorption."]}, "run_times": {"this_property": ["r²SCAN DFPT Γ-point phonons, permittivity and Born charges with their ground state (8 atoms, 80 k-points, further k-points of its own for the field's response): 25 s on 16 vCPUs (Intel Xeon).", "r²SCAN single point with band energies (8 atoms, 48 k-points, bands at 197 k-points): 17 s on 16 vCPUs (Intel Xeon).", "r²SCAN single point with band energies, 4 runs (8 atoms, 48 k-points): from 9 s (bands at 15 k-points) to 29 s (bands at 105 k-points) on 4 vCPUs (Intel Xeon), summing to 60 s.", "Together these used 15 vCPU-minutes."]}}